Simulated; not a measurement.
{"formula": "LaCuTe2", "space_group": "P2/m", "property": "effective masses", "method": {"name": "r²SCAN+rVV10 without spin–orbit coupling or phonons, as the bare bands' conductivity masses, averaged over each edge's carriers at 300 K", "program": "The DFT code and BoltzTraP2 26.3.1", "known_error": "In our tests against HSE06 with spin–orbit coupling, r²SCAN's mean masses were 8% off for the electrons of 12 semiconductors and 13% off for the holes of nine, which were mostly too light."}, "notes": ["A carrier's mass is the harmonic mean over directions.", "The distance to the next band is the least at one k-point, among the states within 0.1 eV of the edge.", "Spin–orbit coupling on its heavy atoms can change the masses markedly.", "Coordinates of k are in the reciprocal axes of the conventional cell.", "The remaining notes are on the crystal's structure and ground state.", "r²SCAN+rVV10 puts Cu's and Ag's filled d levels too high, so such a compound's gap is typically 0.6 to 1.1 eV too narrow, and can close.", "With spin–orbit coupling a gap in r²SCAN+rVV10 is usually too narrow, so it needn't be nearer the real one than the gap without."], "structure": {"cell": {"a": 7.013, "b": 4.446, "c": 7.75, "beta": 90.03}, "sites": [["La", "1a", 0, 0, 0], ["La", "1f", 0, 0.5, 0.5], ["Cu", "2m", 0.346, 0, 0.666], ["Te", "2m", 0.2736, 0, 0.3337], ["Te", "2n", 0.2735, 0.5, 0.8329]], "relaxed_in": "r²SCAN+rVV10", "starting_structure": "a calculated one from the Alexandria database"}, "values": {"electron_mass_mₑ": 0.39, "electron_masses_by_direction_mₑ": {"at 20° from the normal to the bc plane": 0.28, "at 20° from c": 0.44, "along b": 0.54}, "electron_density_of_states_mass_mₑ": 0.37, "effective_density_of_conduction_states_at_300_K_per_cm3": 5.7e+18, "conduction_bottom_at": "zone-boundary point k = (0.5, 0.5, −0.5)", "distance_to_the_next_conduction_band_eV": 0.5, "hole_mass_mₑ": 0.63, "hole_masses_by_direction_mₑ": {"along b": 0.59, "at 17° from c": 0.63, "at 17° from the normal to the bc plane": 0.68}, "hole_density_of_states_mass_mₑ": 1.1, "effective_density_of_valence_states_at_300_K_per_cm3": 2.7e+19, "valence_top_at": "Γ", "distance_to_the_next_valence_band_eV": 0.0}, "ground_state": {"method": "r²SCAN+rVV10", "program": "dft", "energy_above_hull_meV_per_atom": 102, "magnetic_order": "none"}, "notes_on_the_results": {"notes": ["The remaining notes are on the crystal's structure and ground state.", "Another structure of this formula, one built by analogy with a form of LaCuSe₂, in space group P2_1/c, lies 57 meV per atom below the crystal."]}, "run_times": {"this_property": ["r²SCAN+rVV10 single point with band energies, 6 runs (8 atoms, 90 k-points): from 9 s (bands at 60 k-points) to 20 s (bands at 320 k-points) on 16 vCPUs (Intel Xeon), summing to 91 s.", "BoltzTraP2, band interpolation and Boltzmann transport (8 atoms, 4 bands, 651 irreducible k-points): 25 s on 4 vCPUs (AMD EPYC).", "Together these used 26 vCPU-minutes."]}}